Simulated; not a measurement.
{"material": "ScNiSi on 6H-SiC(000-1)", "family": "contacts to silicon carbide", "design": {"semiconductor": "6H-SiC", "face": "(000-1)", "contact": "ScNiSi"}, "name": "ScNiSi on 6H-SiC(000-1)", "semiconductor": "6H-SiC", "semiconductor_face": "(000-1)", "contact": "ScNiSi", "contact_structure": "relaxed from COD 1523283", "contact_space_group": "Pnma", "spin": "none, so any magnetic order is left out", "terminating_element": null, "segregated_element": null, "method": "Periodic cells of alternating semiconductor and contact, each with two interfaces and its own orientation of the contact, which takes the strain. The learned potential PET-MAD chose each cell's endings and arrangement. Our DFT code then relaxed all but the semiconductor's middle in r²SCAN (PAW, 480 eV). A barrier joins r²SCAN's Fermi level to the bulk's HSE06 band edges through the electrostatic potential in that middle, with spin–orbit coupling in the valence edge. It is the named face's, and the interface energy is the mean of that face's and the opposite one's. The interface energy is against the bulk semiconductor and the strained contact, whose strain energy is the learned potential's, at the chemical potentials given, which are in the middle of any range that is left free, and against the pure element for any added atoms. That with no reservoir has each cell at the potentials that favour it least, of those that the two crystals allow. A relaxation has settled once its forces are under 0.12 eV/Å and the next step promises under 0.03 eV, or once they are under 0.35 eV/Å and two steps have gained under 0.03 eV.", "check_against_measurements": {"summary": "This method failed its comparison with measurements on such contacts. Against 8 published barriers of cleanly laid or reacted contacts on bare 6H-SiC, it was 0.39 eV off (root mean square), and 0.18 eV too high on average. Seven more, on oxygen-covered 3C-SiC, were 0.71 eV too low. Over all 15, the difference between two contacts was 0.51 eV off, which is worse than the 0.41 eV of predicting none, and had the right sign in only 12 of 23 pairs that differ by 0.2 eV or more. Most compounds, and interface energies, are unchecked. The calculated gaps are 0.11 to 0.14 eV under the measured ones in Hara's thesis (Kyoto University). So these values are this method's, and aren't known to be a real contact's.", "properties": {}}, "notes": ["with one cell, the barrier is that of the arrangement found, and another search could give a different one", "on this polar face the barrier is rough, as the potential's slope in the semiconductor's middle is followed in a straight line to the face", "every interface is clean and at 0 K; the search lets the outer 3 to 4 Å of each crystal mix, which for a reactive metal can take up most or all of the contact, as that may be only 11 Å thick", "the search is short and can miss the lowest arrangement, and the barriers have no image lowering or band bending", "the k-mesh is shifted to leave out the zone's centre, so states at a band's very edge aren't sampled; a negative barrier means that the Fermi level lies in the band, and its size is rough", "VASP supplied the band edges' small steps from the k-mesh to the true extrema, and the spin–orbit shift", "the search could add or remove outer atoms, so the element that meets the contact needn't be the one that usually ends this face"], "electron_barrier_eV": 1.07, "hole_barrier_eV": 1.84, "hse06_band_gap_eV": 2.91, "interface_energy_J_per_m2": 1.79, "interface_energy_with_no_reservoir_J_per_m2": 2.66, "values_are": "means over the cells", "cells_without_a_result": 0, "barrier_standard_error_eV": 0.27, "barrier_standard_error_is": "from the 0.27 eV by which such a contact's cells usually scatter", "chemical_potentials_against_the_elements_eV": {"Si": -0.36, "C": -0.36, "Sc": -1.2, "Ni": -1.2}, "cells": [{"contact_face": "(100)", "contact_strains_percent": [2.1, 2.1], "area_angstrom2": 57.4, "formula": "C63Ni21Sc25Si84", "electron_barrier_eV": 1.07, "hole_barrier_eV": 1.84, "interface_energy_J_per_m2": 1.79, "rough_electron_barrier_at_the_opposite_face_eV": 0.86, "k_mesh": [4, 4, 1], "largest_force_eV_per_angstrom": 0.081, "relaxation_settled": true, "thickest_mixed_layer_angstrom": 0.0, "contact_atoms": 67, "contact_atoms_over_3.6_angstrom_from_the_semiconductors": 55, "structure_from_the_learned_potential": {"lattice_angstrom": [[6.153, 5.329, 0.0], [-7.692, 2.664, 0.0], [-4.523, -1.984, 41.09]], "species": ["Si", "Si", "Ni", "Si", "Si", "Ni", "Sc", "Sc", "Sc", "Sc", "Si", "Ni", "Si", "Si", "Si", "Si", "Si", "Si", "Si", "C", "C", "C", "C", "C", "C", "C", "Si", "Si", "Si", "Si", "Si", "Si", "Si", "C", "C", "C", "C", "C", "C", "C", "Si", "Si", "Si", "Si", "Si", "Si", "Si", "C", "C", "C", "C", "C", "C", "C", "Si", "Si", "Si", "Si", "Si", "Si", "Si", "C", "C", "C", "C", "C", "C", "C", "Si", "Si", "Si", "Si", "Si", "Si", "Si", "C", "C", "C", "C", "C", "C", "C", "Si", "Si", "Si", "Si", "Si", "Si", "Si", "C", "C", "C", "C", "C", "C", "C", "Si", "Si", "Si", "Si", "Si", "Si", "Si", "C", "C", "C", "C", "C", "C", "C", "Si", "Si", "Si", "Si", "Si", "Si", "Si", "C", "C", "C", "C", "C", "C", "C", "Si", "Si", "Si", "Si", "Si", "Si", "Si", "C", "C", "C", "C", "C", "C", "C", "Sc", "Sc", "Sc", "Sc", "Sc", "Si", "Si", "Ni", "Ni", "Si", "Si", "Ni", "Ni", "Sc", "Sc", "Sc", "Sc", "Ni", "Ni", "Si", "Si", "Si", "Si", "Ni", "Ni", "Sc", "Sc", "Sc", "Sc", "Ni", "Ni", "Si", "Si", "Si", "Si", "Ni", "Ni", "Sc", "Sc", "Sc", "Sc", "Ni", "Ni", "Si", "Si", "Si", "Si", "Ni", "Ni", "Sc", "Sc", "Sc", "Sc", "Ni", "Ni"], "cartesian_positions_angstrom": [[-0.081, 7.237, -14.78], [-3.163, 4.575, -14.767], [3.017, 3.63, -14.315], [0.719, 3.27, -14.239], [3.808, 5.846, -14.154], [-0.097, 1.04, -14.017], [-1.771, 3.043, -12.979], [-5.465, 3.81, -12.896], [-1.889, 6.421, -12.789], [1.419, 5.898, -12.755], [3.066, 3.77, -12.161], [-1.682, 0.722, -11.867], [-1.519, 4.468, -10.509], [0.007, 7.109, -10.481], [-0.043, 1.747, -10.46], [-3.095, 1.813, -10.435], [-4.597, 4.522, -10.334], [1.584, 4.397, -10.307], [4.584, 4.406, -10.245], [-6.156, 3.568, -9.846], [0.0, 3.529, -9.824], [1.539, 6.209, -9.819], [-3.058, 3.584, -9.796], [-1.522, 6.225, -9.797], [-1.564, 0.889, -9.74], [3.077, 3.554, -9.579], [-6.158, 3.562, -7.902], [-0.004, 3.542, -7.893], [-3.067, 3.563, -7.885], [1.54, 6.222, -7.887], [-1.528, 6.214, -7.88], [-1.548, 0.893, -7.853], [3.077, 3.554, -7.749], [-4.619, 2.672, -7.288], [0.007, 5.324, -7.279], [-1.535, 7.994, -7.275], [-1.539, 2.668, -7.263], [1.521, 2.655, -7.238], [-3.055, 5.325, -7.231], [3.071, 5.349, -7.224], [-4.617, 2.668, -5.363], [-3.065, 5.324, -5.337], [-1.536, 2.669, -5.352], [0.004, 5.328, -5.359], [0.004, -0.002, -5.357], [1.528, 2.658, -5.34], [3.076, 5.342, -5.332], [-6.154, 3.549, -4.725], [3.076, 3.553, -4.726], [-3.078, 3.548, -4.725], [-1.532, 6.217, -4.725], [-1.531, 0.891, -4.724], [-0.002, 3.556, -4.724], [1.535, 6.223, -4.725], [-6.153, 3.553, -2.831], [3.077, 3.553, -2.831], [-3.077, 3.553, -2.831], [-1.538, 6.217, -2.831], [-1.538, 0.888, -2.831], [0.0, 3.553, -2.831], [1.538, 6.217, -2.831], [0.0, 1.776, -2.204], [1.538, 4.441, -2.204], [-4.615, 4.441, -2.204], [4.615, 4.441, -2.204], [-3.077, 1.776, -2.204], [-1.538, 4.441, -2.204], [0.0, 7.105, -2.204], [0.0, 1.776, -0.317], [1.538, 4.441, -0.317], [-4.615, 4.441, -0.317], [4.615, 4.441, -0.317], [-3.077, 1.776, -0.317], [-1.538, 4.441, -0.317], [0.0, 7.105, -0.317], [-4.615, 2.664, 0.307], [-3.077, 5.329, 0.307], [-1.538, 2.664, 0.307], [0.0, 5.329, 0.307], [0.0, 0.0, 0.307], [1.538, 2.664, 0.307], [3.077, 5.329, 0.307], [-4.615, 2.664, 2.2], [-3.077, 5.329, 2.2], [-1.538, 2.664, 2.2], [0.0, 5.329, 2.2], [0.0, 0.0, 2.2], [1.538, 2.664, 2.2], [3.077, 5.329, 2.2], [0.0, 1.776, 2.831], [1.538, 4.441, 2.831], [-4.615, 4.441, 2.831], [4.615, 4.441, 2.831], [-3.077, 1.776, 2.831], [-1.538, 4.441, 2.831], [0.0, 7.105, 2.831], [0.001, 1.773, 4.716], [1.538, 4.438, 4.72], [-4.611, 4.44, 4.721], [4.615, 4.439, 4.717], [-3.08, 1.776, 4.719], [-1.539, 4.435, 4.72], [-0.002, 7.103, 4.716], [-6.15, 3.552, 5.343], [3.078, 3.554, 5.351], [-3.076, 3.549, 5.359], [-1.539, 6.211, 5.344], [-1.541, 0.889, 5.34], [0.002, 3.547, 5.35], [1.533, 6.214, 5.35], [-1.538, 0.896, 7.219], [-6.148, 3.545, 7.224], [-1.548, 6.208, 7.225], [1.527, 6.216, 7.236], [0.004, 3.538, 7.237], [3.081, 3.559, 7.239], [-3.076, 3.548, 7.251], [-0.004, -0.003, 7.816], [3.076, 5.346, 7.849], [1.55, 2.654, 7.859], [-0.012, 5.314, 7.858], [-3.082, 5.333, 7.865], [-4.624, 2.653, 7.867], [-1.527, 2.658, 7.872], [-0.007, 0.002, 9.691], [3.077, 5.398, 9.74], [-0.064, 5.281, 9.748], [1.603, 2.622, 9.755], [-3.084, 5.306, 9.77], [-4.598, 2.666, 9.769], [-1.54, 2.666, 9.78], [3.083, 3.618, 10.391], [-3.073, 3.545, 10.354], [1.491, 6.19, 10.414], [-1.562, 6.234, 10.411], [-6.166, 3.514, 10.419], [0.045, 3.51, 10.434], [-1.511, 0.897, 10.44], [1.547, 4.42, 11.958], [4.572, 4.393, 11.988], [0.029, 7.071, 11.95], [0.055, 1.791, 12.07], [-2.992, 3.383, 12.558], [3.033, 2.61, 13.732], [-1.528, 7.895, 13.946], [-2.25, 5.585, 13.93], [-5.308, 3.032, 13.949], [2.298, 6.503, 14.096], [-0.707, 3.83, 14.142], [-1.57, 1.632, 14.334], [1.534, 4.328, 14.541], [4.046, 4.496, 15.528], [1.021, 1.897, 15.544], [-0.103, 6.243, 15.543], [-3.197, 3.611, 15.589], [2.419, 6.45, 16.62], [-0.652, 3.81, 16.67], [-1.422, 1.565, 16.821], [1.66, 4.225, 16.936], [-5.278, 2.9, 17.366], [-2.191, 5.578, 17.385], [-1.435, 7.805, 17.624], [-4.497, 5.118, 17.673], [0.581, 2.336, 18.696], [3.683, 5.02, 18.693], [0.247, 5.865, 18.733], [-2.824, 3.183, 18.722], [-5.404, 3.069, 19.812], [-2.34, 5.722, 19.822], [6.122, 5.289, 20.033], [3.037, 2.634, 20.05], [2.274, 6.631, 20.573], [-0.806, 3.966, 20.576], [-1.558, 1.728, 20.72], [1.515, 4.395, 20.736], [1.0, 1.869, 21.856], [4.085, 4.543, 21.853], [-0.177, 6.352, 21.903], [-3.252, 3.683, 21.911], [2.377, 6.506, 23.004], [-0.699, 3.847, 23.019], [-1.453, 1.61, 23.167], [1.624, 4.263, 23.152], [-5.296, 2.929, 23.784], [-2.218, 5.611, 23.784], [-1.465, 7.838, 23.829], [-4.545, 5.169, 23.856], [0.642, 2.319, 25.005], [3.682, 4.977, 24.982], [0.246, 5.843, 25.041], [-2.819, 3.23, 25.061], [-5.327, 3.0, 26.298], [-2.272, 5.689, 26.327]]}, "structure_relaxed_in_r2scan": {"lattice_angstrom": [[6.153, 5.329, 0.0], [-7.692, 2.664, 0.0], [-4.592, -1.985, 41.137]], "species": ["Si", "Si", "Ni", "Si", "Si", "Ni", "Sc", "Sc", "Sc", "Sc", "Si", "Ni", "Si", "Si", "Si", "Si", "Si", "Si", "Si", "C", "C", "C", "C", "C", "C", "C", "Si", "Si", "Si", "Si", "Si", "Si", "Si", "C", "C", "C", "C", "C", "C", "C", "Si", "Si", "Si", "Si", "Si", "Si", "Si", "C", "C", "C", "C", "C", "C", "C", "Si", "Si", "Si", "Si", "Si", "Si", "Si", "C", "C", "C", "C", "C", "C", "C", "Si", "Si", "Si", "Si", "Si", "Si", "Si", "C", "C", "C", "C", "C", "C", "C", "Si", "Si", "Si", "Si", "Si", "Si", "Si", "C", "C", "C", "C", "C", "C", "C", "Si", "Si", "Si", "Si", "Si", "Si", "Si", "C", "C", "C", "C", "C", "C", "C", "Si", "Si", "Si", "Si", "Si", "Si", "Si", "C", "C", "C", "C", "C", "C", "C", "Si", "Si", "Si", "Si", "Si", "Si", "Si", "C", "C", "C", "C", "C", "C", "C", "Sc", "Sc", "Sc", "Sc", "Sc", "Si", "Si", "Ni", "Ni", "Si", "Si", "Ni", "Ni", "Sc", "Sc", "Sc", "Sc", "Ni", "Ni", "Si", "Si", "Si", "Si", "Ni", "Ni", "Sc", "Sc", "Sc", "Sc", "Ni", "Ni", "Si", "Si", "Si", "Si", "Ni", "Ni", "Sc", "Sc", "Sc", "Sc", "Ni", "Ni", "Si", "Si", "Si", "Si", "Ni", "Ni", "Sc", "Sc", "Sc", "Sc", "Ni", "Ni"], "cartesian_positions_angstrom": [[-0.027, 7.253, -14.783], [-3.096, 4.591, -14.8], [3.071, 3.642, -14.333], [0.781, 3.299, -14.254], [3.871, 5.864, -14.189], [-0.032, 1.058, -14.129], [-1.686, 3.013, -12.986], [-5.413, 3.868, -12.967], [-1.821, 6.408, -12.808], [1.534, 5.993, -12.738], [3.102, 3.788, -12.185], [-1.692, 0.69, -11.881], [-1.54, 4.455, -10.509], [0.005, 7.116, -10.512], [-0.039, 1.744, -10.457], [-3.12, 1.835, -10.453], [-4.605, 4.493, -10.362], [1.584, 4.401, -10.328], [4.581, 4.406, -10.25], [-6.169, 3.557, -9.815], [-0.001, 3.533, -9.822], [1.527, 6.21, -9.81], [-3.073, 3.587, -9.757], [-1.528, 6.221, -9.794], [-1.578, 0.892, -9.741], [3.072, 3.544, -9.585], [-6.167, 3.553, -7.899], [-0.006, 3.54, -7.902], [-3.078, 3.562, -7.878], [1.532, 6.217, -7.895], [-1.536, 6.212, -7.885], [-1.557, 0.89, -7.858], [3.071, 3.549, -7.76], [-4.626, 2.665, -7.271], [-0.001, 5.321, -7.272], [-1.547, 7.99, -7.263], [-1.543, 2.665, -7.256], [1.517, 2.652, -7.231], [-3.064, 5.326, -7.22], [3.062, 5.343, -7.221], [-4.623, 2.663, -5.362], [-3.069, 5.325, -5.338], [-1.54, 2.665, -5.354], [-0.001, 5.326, -5.361], [-0.003, -0.003, -5.357], [1.524, 2.657, -5.344], [3.07, 5.339, -5.337], [-6.158, 3.548, -4.722], [3.072, 3.551, -4.722], [-3.082, 3.547, -4.722], [-1.535, 6.217, -4.721], [-1.538, 0.889, -4.72], [-0.006, 3.554, -4.72], [1.531, 6.219, -4.721], [-6.153, 3.553, -2.831], [3.077, 3.553, -2.831], [-3.077, 3.553, -2.831], [-1.538, 6.217, -2.831], [-1.538, 0.888, -2.831], [0.0, 3.553, -2.831], [1.538, 6.217, -2.831], [0.0, 1.776, -2.204], [1.538, 4.441, -2.204], [-4.615, 4.441, -2.204], [4.615, 4.441, -2.204], [-3.077, 1.776, -2.204], [-1.538, 4.441, -2.204], [0.0, 7.105, -2.204], [0.0, 1.776, -0.317], [1.538, 4.441, -0.317], [-4.615, 4.441, -0.317], [4.615, 4.441, -0.317], [-3.077, 1.776, -0.317], [-1.538, 4.441, -0.317], [0.0, 7.105, -0.317], [-4.615, 2.664, 0.307], [-3.077, 5.329, 0.307], [-1.538, 2.664, 0.307], [0.0, 5.329, 0.307], [0.0, 0.0, 0.307], [1.538, 2.664, 0.307], [3.077, 5.329, 0.307], [-4.615, 2.664, 2.2], [-3.077, 5.329, 2.2], [-1.538, 2.664, 2.2], [0.0, 5.329, 2.2], [0.0, 0.0, 2.2], [1.538, 2.664, 2.2], [3.077, 5.329, 2.2], [0.0, 1.776, 2.831], [1.538, 4.441, 2.831], [-4.615, 4.441, 2.831], [4.615, 4.441, 2.831], [-3.077, 1.776, 2.831], [-1.538, 4.441, 2.831], [0.0, 7.105, 2.831], [0.003, 1.772, 4.715], [1.54, 4.437, 4.719], [-4.61, 4.438, 4.72], [4.616, 4.437, 4.717], [-3.078, 1.773, 4.718], [-1.537, 4.433, 4.719], [0.001, 7.1, 4.716], [-6.148, 3.548, 5.34], [3.079, 3.55, 5.349], [-3.075, 3.546, 5.355], [-1.536, 6.208, 5.34], [-1.538, 0.886, 5.337], [0.004, 3.545, 5.348], [1.536, 6.212, 5.347], [-1.534, 0.889, 7.219], [-6.144, 3.538, 7.224], [-1.541, 6.202, 7.224], [1.534, 6.211, 7.235], [0.005, 3.534, 7.236], [3.086, 3.551, 7.238], [-3.072, 3.541, 7.25], [0.001, -0.011, 7.818], [3.08, 5.339, 7.846], [1.552, 2.649, 7.854], [-0.003, 5.308, 7.858], [-3.074, 5.325, 7.861], [-4.62, 2.647, 7.868], [-1.522, 2.651, 7.87], [0.001, -0.013, 9.697], [3.095, 5.374, 9.734], [-0.048, 5.283, 9.748], [1.593, 2.605, 9.742], [-3.069, 5.289, 9.764], [-4.591, 2.662, 9.777], [-1.545, 2.65, 9.782], [3.087, 3.598, 10.374], [-3.067, 3.535, 10.36], [1.507, 6.174, 10.427], [-1.544, 6.224, 10.405], [-6.171, 3.507, 10.411], [0.05, 3.502, 10.44], [-1.505, 0.869, 10.428], [1.568, 4.386, 11.897], [4.609, 4.301, 12.005], [0.067, 7.101, 11.988], [-0.019, 1.775, 12.08], [-2.994, 3.4, 12.595], [3.03, 2.625, 13.758], [-1.533, 7.9, 13.953], [-2.243, 5.604, 14.015], [-5.313, 3.046, 13.972], [2.312, 6.534, 14.147], [-0.702, 3.856, 14.142], [-1.554, 1.651, 14.356], [1.532, 4.357, 14.505], [4.015, 4.561, 15.532], [0.999, 1.928, 15.543], [-0.096, 6.253, 15.575], [-3.193, 3.624, 15.638], [2.388, 6.502, 16.687], [-0.68, 3.856, 16.693], [-1.439, 1.609, 16.843], [1.637, 4.27, 16.928], [-5.298, 2.947, 17.408], [-2.221, 5.629, 17.404], [-1.46, 7.851, 17.614], [-4.532, 5.169, 17.647], [0.591, 2.344, 18.699], [3.693, 5.015, 18.696], [0.219, 5.897, 18.768], [-2.848, 3.226, 18.76], [-5.386, 3.042, 19.88], [-2.315, 5.703, 19.883], [6.136, 5.282, 20.035], [3.052, 2.616, 20.037], [2.286, 6.615, 20.611], [-0.799, 3.956, 20.618], [-1.55, 1.717, 20.706], [1.53, 4.378, 20.713], [0.988, 1.883, 21.866], [4.084, 4.556, 21.854], [-0.167, 6.36, 21.928], [-3.259, 3.676, 21.942], [2.357, 6.523, 23.042], [-0.714, 3.868, 23.05], [-1.477, 1.642, 23.182], [1.613, 4.292, 23.145], [-5.305, 2.959, 23.815], [-2.229, 5.627, 23.785], [-1.482, 7.858, 23.846], [-4.562, 5.198, 23.881], [0.63, 2.343, 25.026], [3.676, 4.983, 24.983], [0.22, 5.862, 25.065], [-2.835, 3.268, 25.116], [-5.331, 2.992, 26.28], [-2.286, 5.718, 26.293]]}}], "notes_on_the_results": {"notes": ["the search could add or remove atoms at the chemical potentials given, as if from a reservoir, and the interface energy includes what that gained; had the two crystals been their only source, with pure elements left over, the same cells would give 2.66 J/m², or less if those elements reacted in turn"]}, "run_times": ["structure search with the learned potential PET-MAD (193 atoms): 1,178 s on 16 vCPUs (AMD EPYC).", "r²SCAN relaxation in our DFT code (193 atoms): 179 s on 16 vCPUs (Intel Xeon).", "r²SCAN single point in our DFT code (193 atoms): 1,519 s on 16 vCPUs (Intel Xeon)."]}